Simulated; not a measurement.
{"formula": "Rb2PbW3O12", "space_group": "R-3m", "property": "band gap", "method": {"name": "HSE06, without phonons or spin–orbit coupling, but for the values that name the coupling", "program": "dft", "known_error": "In our tests on 25 oxides of early transition metals to which it gave 2 to 4 eV, HSE06 missed the measured gap, mostly an edge of absorption, by 0.4 eV on average, and was usually too wide."}, "notes": ["HSE06's band edges were sought on its k-mesh, at points where the ground state's bands lie at or near their edges, and where its own levels pointed to a narrower gap. So a place that symmetry doesn't fix is usually taken from those bands, and is only rough.", "The change that spin–orbit coupling makes to the gap is from HSE06 made self-consistent with it.", "Coordinates of k are in the reciprocal axes of the conventional cell."], "values": {"band_gap_eV": 3.83, "gap_type": "indirect", "valence_top_at": "near k = (0.18, 0.12, 0.94)", "conduction_bottom_at": "zone-boundary point k = (0.5, 0, 0.5)", "least_direct_gap_eV": 3.92, "least_direct_gap_at": "near k = (0.33, 0.33, 0)", "band_gap_with_spin_orbit_eV": 3.66, "least_direct_gap_with_spin_orbit_eV": 3.84}, "structure": {"cell": {"a": 7.341, "c": 18.262}, "sites": [["Rb", "6c", 0, 0, 0.3704], ["Pb", "3a", 0, 0, 0], ["W", "9d", 0.5, 0, 0.5], ["O", "18h", 0.1219, 0.8781, 0.1804], ["O", "18h", 0.1412, 0.8588, 0.9349]], "relaxed_in": "r²SCAN", "starting_structure": "a calculated one from the Alexandria database"}, "ground_state": {"method": "r²SCAN", "program": "dft", "energy_above_hull_meV_per_atom": 36, "band_gap_eV": 2.88, "band_gap_with_spin_orbit_eV": 2.7, "magnetic_order": "none"}, "run_times": {"this_property": ["HSE06 single point with band energies, 2 runs (18 atoms): 18 s (16 k-points, bands at 4 k-points) and 22 s (3×3×3 k-mesh, bands at 5 k-points) on 16 vCPUs (AMD EPYC).", "HSE06+SOC single point with band energies (18 atoms, 16 k-points, bands at 4 k-points): 2.2 min on 16 vCPUs (AMD EPYC).", "Together these used 47 vCPU-minutes."]}}